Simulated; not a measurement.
{"formula": "Zn2Fe2OTe3", "space_group": "P-4m2", "property": "lattice thermal conductivity", "of": {"temperature_K": 600}, "method": {"name": "the phonons' Boltzmann equation with three-phonon, four-phonon and isotope scattering but none by spins, and wave-like tunnelling between branches, on forces from r²SCAN", "program": "The DFT code, phono3py 4.13 and FourPhonon 1.3, with our own scripts for the force constants", "known_error": "In our tests near 300 K, some in PBEsol, crystals that were too anharmonic for this method or had imaginary modes came out at 0.3 to 4 times the measured value."}, "notes": ["The crystal is taken as perfectly ordered, and any mixing of its elements on one kind of site, as in a solid solution, would usually lower the conductivity, and greatly if their masses differ widely.", "An element's sites are numbered in the order in which the structure lists them.", "Wavevectors q are in the reciprocal axes of the conventional cell.", "The values leave out spin–orbit coupling.", "The remaining notes are on the crystal's structure and ground state.", "r²SCAN can choose the wrong magnetic order, or give one to a crystal that really has none."], "caution": "Some of these results are doubtful; see the notes after them.", "values": {"conductivity_W_per_m_K": null}, "structure": {"cell": {"a": 3.979, "c": 11.568}, "sites": [["Zn", "2g", 0, 0.5, 0.064], ["Fe", "2g", 0, 0.5, 0.6454], ["O", "1a", 0, 0, 0], ["Te", "1d", 0, 0, 0.5], ["Te", "2f", 0.5, 0.5, 0.21]], "relaxed_in": "r²SCAN", "starting_structure": "a calculated one, made by putting other elements into a structure from the Materials Project or the Crystallography Open Database and relaxing it with the learned potential PET-OMat"}, "ground_state": {"method": "r²SCAN", "program": "dft", "energy_above_hull_meV_per_atom": 330, "magnetic_order": "antiferromagnetic"}, "notes_on_the_results": {"notes": ["The conductivity isn't settled, since in displacements as large as thermal motion's at 600 K the cubic forces are 34.4% of the harmonic ones, and we trust force constants of the lattice at rest only up to 30%. The fitted force constants give no imaginary phonon.", "Its phonons' widths are on average 36.3% of their frequencies, counting none as over 100%, where we trust this perturbation theory only up to 8%. Without four-phonon scattering, whose calculated rates are unsure once they are so high, the mean width would be 22.4%. The solution itself came to 0.43 W/(m K), as a mean over directions. That and the figures below may be far off, and count as no values. In our tests, crystals that were too anharmonic mostly came out at 0.4 to 0.9 times their measured conductivities, but CuI at 4 times. The force constants were fitted to the forces in 68 randomly displaced supercells, with Born charges found by perturbation theory with PBEsol+U, on the crystal as relaxed in that, with a U of 3.5 eV on Fe.", "By direction, the solution came to 0.47 W/(m K) in the plane of a and b, and 0.35 along c.", "The forces are those of the antiferromagnetic state that was calculated, at 0 K. Its spins then have less symmetry than the crystal, so the fit averages the force constants over their domains, and misses the harmonic forces by 1.7%. Heat that the spins carry is left out, and so is their scattering of phonons. That scattering would lower the lattice's part, above all where the spins are disordered. In our test at 300 K, MnF₂, MnO and MnTe, and NiO and Fe₂O₃ with a U, came out at 0.7 to 1.4 times their measured conductivities, but Cr₂O₃ at 3.4 times.", "The heat capacity is 1.78 MJ/(m³ K). In displacements as large as classical thermal motion's, the cubic forces are 34% of the harmonic ones. The strongest bonds set that figure, which says little of a loosely held atom. Over all the modes, most of which carry little heat, the phonons' widths are on average 36.3% of their frequencies, and would be 22.4% without four-phonon scattering. Four-phonon collisions make 49% of the scattering of those that carry the heat.", "Half of the heat is carried by phonons below 42 cm⁻¹, and nine tenths below 113, in a spectrum that reaches 340. Half is carried by free paths of over 1.7 nm, in modes that hold 2.0% of the heat capacity. Half is carried by phonons that are faster than 1.6 km/s, and half by those that live longer than 1.4 ps. These medians follow whichever modes still carry the heat, so more scattering can raise them.", "By frequency, in steps of 20 cm⁻¹ from zero, the shares of the heat are 28, 21, 26, 7, 4, 8 and 3%, with 4% above 140. By branch, counted from the lowest at each wavevector, the first 6 carry 15, 28, 10, 7, 7 and 5%, and the other 18 together 27%.", "These are the 8 modes with the largest shares of the heat on this mesh of 1,445 wavevectors, each with its number of equivalent wavevectors, its frequency, speed and lifetime, and their joint share: branch 2 at q = (1/17, 0, 0), ×4, 11 cm⁻¹, 2.2 km/s, 49 ps, 11.6%; branch 1 at q = (1/17, 0, 0), ×4, 8 cm⁻¹, 1.6 km/s, 30 ps, 3.7%; branch 2 at q = (1/17, 0, 1/5), ×8, 13 cm⁻¹, 1.7 km/s, 8.5 ps, 2.3%; branch 2 at q = (1/17, 1/17, 0), ×4, 15 cm⁻¹, 2.1 km/s, 8.7 ps, 1.8%; branch 2 at q = (2/17, 0, 0), ×4, 21 cm⁻¹, 2.0 km/s, 11 ps, 1.7%; branch 2 at q = (1/17, 1/17, 1/5), ×8, 19 cm⁻¹, 2.0 km/s, 5.0 ps, 1.7%; branch 7 at q = (1/17, 1/17, 2/5), ×8, 49 cm⁻¹, 3.0 km/s, 2.1 ps, 1.3%; branch 3 at q = (0, 0, 1/5), ×2, 22 cm⁻¹, 3.7 km/s, 3.0 ps, 1.3%. The modes nearest Γ also stand for the longer waves that the mesh misses, so their shares, and those of the lowest frequencies, depend on the mesh. The four-phonon rates are sampled at random, so the lifetime and share of a mode that is scattered mostly that way can be far off.", "It would be 79% higher without four-phonon scattering, the same with one isotope of each element, and the same by relaxation times. Tunnelling between modes gives 50% of it, or 0.22 W/(m K), which is left out of the shares of the heat above. Our own correction for the longest sound waves, which phono3py's mesh samples poorly, gives 5% of the conductivity. In grains of 100 nm, whose walls scatter every phonon, it is 0.41 W/(m K), or 95% as much. That includes 0.22 W/(m K) of tunnelling, which was calculated again with the walls' scattering added to the modes' widths. Of the heat in those grains, tunnelling aside, half is carried below 46 cm⁻¹ and nine tenths below 116, and the lowest three branches carry 48%. With tunnelling, the conductivity within such a grain is 0.44 W/(m K) along a, 0.44 along b and 0.34 along c. Tunnelling isn't calculated again for the mean values without four-phonon scattering and with one isotope of each element, but is held at 0.22 W/(m K).", "By the fitted force constants, the lowest optical mode at Γ is 33 cm⁻¹, moving the atoms mostly perpendicular to c, with 49% of its kinetic energy on Te (34% on Te2 and 15% on Te1), 38% on Zn and 13% on Fe; and the lowest mode of the waves that double the cell, at Z, is 22 cm⁻¹, moving the atoms mostly perpendicular to c, with 47% of its kinetic energy on Te (34% on Te2 and 13% on Te1) and 44% on Zn. Under 40 cm⁻¹ the fit can be off by tens of cm⁻¹, and can hide a weak instability. A mode can be low because its atoms are heavy, so these shares needn't show which atom is held most loosely.", "At 600 K its phonons are strongly damped. Heat then also shifts their frequencies, which is left out, and can change the value by a third or more.", "Its harmonic spectrum, by frozen waves, leaves it unsettled whether any mode is imaginary.", "The remaining notes are on the crystal's structure and ground state.", "Without a U, the gap in r²SCAN of a compound with moments on an open d shell can be several times too narrow."]}, "run_times": {"this_property": ["Drawing of randomly displaced supercells: 1 s on 4 vCPUs (AMD EPYC).", "r²SCAN single point, 72 runs (spin-polarised): from 98 s (48 atoms, 12 k-points) to 15 min (80 atoms, 36 k-points) on 16 vCPUs (AMD EPYC), summing to 6.6 h.", "PBEsol+U single point, 6 runs (16 atoms, spin-polarised): from 11 s (18 k-points, light settings) to 52 s (128 k-points) on 4 vCPUs, summing to 2.9 min.", "PBEsol+U search for the lowest filling of the orbitals, 2 runs (16 atoms, 8 k-points, spin-polarised, light settings): 14 to 58 s each on 4 vCPUs.", "PBEsol+U relaxation (16 atoms, 48 k-points, spin-polarised, 6 steps): 16 s on 16 vCPUs (AMD EPYC).", "PBEsol+U single point with band energies, 2 runs (16 atoms, 100 k-points, spin-polarised): 24 s (bands at 30 k-points) and 43 s (bands at 95 k-points) on 16 vCPUs (AMD EPYC).", "PBEsol+U single point with band energies, 2 runs (16 atoms, 100 k-points, spin-polarised): 45 s (bands at 5 k-points) and 55 s (bands at 7 k-points) on 4 vCPUs (Intel Xeon).", "PBEsol+U DFPT permittivity and Born charges with their ground state (16 atoms, 64 k-points, 240-point k-mesh for the field's response in a reduced basis, spin-polarised): 10 min on 32 vCPUs (AMD EPYC).", "phono3py and FourPhonon, phonon Boltzmann transport with three-phonon scattering and randomly sampled four-phonon processes, after a fit of force constants to given forces (8 atoms, 1,445 three-phonon q-points): 3.9 min on 16 vCPUs (AMD EPYC).", "Together these used 112 vCPU-hours."]}}